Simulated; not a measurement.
{"formula": "Sr5O(AsO4)3", "space_group": "P6_3/m", "property": "band gap and magnetic moments under pressure", "method": {"name": "r²SCAN, from cells of slightly less and more volume with the shape and atoms relaxed, at 0 K", "program": "dft", "known_error": "In our tests of r²SCAN on nine mostly stiff crystals without moments, the gap's dE/d ln V was on average 1.0 eV from the measured one and its dE/dP 7 meV per GPa, though a soft crystal's error per GPa can be many times that, and those tests say nothing of a magnet's slopes."}, "notes": ["The remaining notes are on the crystal's structure and ground state.", "Where the moments lie on non-metals, the gap in r²SCAN can be far narrower than a hybrid functional's.", "r²SCAN can choose the wrong magnetic order, or give one to a crystal that really has none."], "values": {"gap_slope_with_pressure_meV_per_GPa": -21.7, "gap_slope_with_log_volume_eV": 1.59, "least_direct_gap_slope_with_log_volume_eV": 1.59, "log_moment_slope_with_log_volume": 0.05, "hydrostatic_bulk_modulus_GPa": 73.3}, "structure": {"cell": {"a": 10.063, "c": 7.419}, "sites": [["Sr", "4f", "1/3", "2/3", 0.001], ["Sr", "6h", 0.0101, 0.2562, 0.25], ["As", "6h", 0.4, 0.3672, 0.25], ["O", "2a", 0, 0, 0.25], ["O", "6h", 0.1595, 0.6746, 0.25], ["O", "6h", 0.5327, 0.1272, 0.25], ["O", "12i", 0.0934, 0.3454, 0.5668]], "relaxed_in": "r²SCAN", "starting_structure": "a calculated one from the Alexandria database"}, "ground_state": {"method": "r²SCAN", "program": "dft", "energy_above_hull_meV_per_atom": 21, "band_gap_eV": 1.93, "magnetic_order": "antiferromagnetic"}, "notes_on_the_results": {"notes": ["With 2% less and more volume (steps of 0.02 in ln V), and the shape and atoms relaxed, in the same magnetic order, the pressure changes by +1.55 and −1.39 GPa, which is a bulk modulus of 73.3 GPa. Each 1% of volume changes a by 0.40% and c by 0.20%.", "The r²SCAN gap changes by −33 meV when squeezed and by +31 meV when stretched, so dE/d ln V is 1.59 eV and dE/dP is −21.7 meV per GPa.", "The gap stays direct, so the least direct gap has nearly the same slope.", "The integral of the spin density's size, which is 0.05 μB per atom, changes by −0.09% when squeezed and by +0.09% when stretched, so d ln m/d ln V is 0.05."]}, "run_times": {"this_property": ["r²SCAN relaxation in a fixed cell, 5 runs (42 atoms, 80 k-points, spin-polarised): from 76 s (1 step) to 2.8 min (5 steps) on 16 vCPUs, summing to 9.7 min.", "r²SCAN single point with band energies, 3 runs (42 atoms, 80 k-points, bands at 22 k-points, spin-polarised): 84 s to 2.0 min each on 16 vCPUs (Intel Xeon), summing to 5.3 min.", "Together these used 4.0 vCPU-hours."]}}